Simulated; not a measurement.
{"formula": "LiCaP3O9", "space_group": "P-1", "property": "elastic stiffness", "method": {"name": "r²SCAN, from the stresses under strains of about 1% with the atoms relaxed, at 0 K", "program": "dft", "known_error": "In our tests of r²SCAN on semiconductors and insulators without moments, the bulk modulus was typically 6% from the measured one (167 crystals), and the shear modulus 4%, mostly too high (57)."}, "notes": ["The constants are the independent ones, in Voigt's notation, with x along a and y in the plane of a and b.", "The first three moduli are a polycrystal's, as Hill's means of Reuss's and Voigt's bounds, and they give the sound speeds and the Debye temperature. The hydrostatic bulk modulus is a single crystal's, in the limit of zero pressure. The minimum conductivity is Cahill's estimate of what vibrations alone would carry in the same solid fully disordered, at high temperature, and isn't the crystal's.", "An elastically stable crystal can still have unstable vibrations.", "The remaining notes are on the crystal's structure and ground state.", "The gap in r²SCAN is typically 20 to 30% too narrow, by our tests."], "structure": {"cell": {"a": 6.671, "b": 6.943, "c": 7.354, "alpha": 83.59, "beta": 81.11, "gamma": 81.9}, "sites": [["Li", "2i", 0.0332, 0.1662, 0.1743], ["Ca", "2i", 0.4831, 0.776, 0.8577], ["P", "2i", 0.0998, 0.6139, 0.212], ["P", "2i", 0.2821, 0.8443, 0.4482], ["P", "2i", 0.3495, 0.2924, 0.7705], ["O", "2i", 0.1382, 0.7602, 0.0498], ["O", "2i", 0.1376, 0.3628, 0.7031], ["O", "2i", 0.1652, 0.4028, 0.1917], ["O", "2i", 0.1829, 0.6691, 0.39], ["O", "2i", 0.2248, 0.8535, 0.6513], ["O", "2i", 0.2527, 0.022, 0.3174], ["O", "2i", 0.344, 0.1149, 0.9065], ["O", "2i", 0.4382, 0.4532, 0.8353], ["O", "2i", 0.4769, 0.2378, 0.5752]], "relaxed_in": "r²SCAN", "starting_structure": "a measured one from the Crystallography Open Database"}, "values": {"bulk_modulus_GPa": 55.3, "shear_modulus_GPa": 33.2, "young_modulus_GPa": 83.0, "poisson_ratio": 0.25, "elastically_stable": true, "elastic_constants_GPa": {"C11": 179, "C12": 37.7, "C13": 29.3, "C22": 104, "C23": 23.8, "C33": 81.8, "C44": 28.5, "C55": 28.7, "C66": 34.8, "C14": 7.0, "C15": 1.3, "C16": -12.4, "C24": -8.9, "C25": 4.5, "C26": 0.5, "C34": -5.2, "C35": 11.9, "C36": 6.3, "C45": 6.8, "C46": 3.5, "C56": 7.7}, "density_g_per_cm3": 2.84, "hydrostatic_bulk_modulus_GPa": 49.9, "bulk_modulus_bounds_GPa": [49.9, 60.7], "shear_modulus_bounds_GPa": [29.7, 36.7], "universal_anisotropy_index": 1.4, "bulk_over_shear_modulus": 1.67, "young_moduli_along_x_y_z_GPa": [147, 88.5, 66.6], "linear_compressibilities_along_x_y_z_per_TPa": [2.15, 7.12, 10.7], "longitudinal_sound_speed_km_per_s": 5.92, "transverse_sound_speed_km_per_s": 3.42, "mean_sound_speed_km_per_s": 3.79, "debye_temperature_K": 496, "minimum_lattice_thermal_conductivity_W_per_m_K": 1.4}, "ground_state": {"method": "r²SCAN", "program": "dft", "energy_above_hull_meV_per_atom": 0, "magnetic_order": "none"}, "run_times": {"this_property": ["r²SCAN relaxation in a fixed cell for the elastic constants, 13 runs (28 atoms, 64 k-points): from 20 s (4 steps) to 44 s (9 steps) on 16 vCPUs (AMD EPYC), summing to 7.9 min."]}}